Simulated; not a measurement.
{"formula": "ZrV2F8", "space_group": "C2/m", "property": "magnetocrystalline anisotropy and orbital moments", "method": {"name": "r²SCAN with spin–orbit coupling, in the projected form, by second variation", "program": "dft", "known_error": "On insulators with first-row d³ or high-spin d⁵ ions in our tests, it missed the measured anisotropy by up to 0.35 meV per magnetic atom. On eight of those in the DFT code, second variation missed by up to 0.13 meV, which was half of that crystal's measured value, and gave the wrong sign for one with a tiny anisotropy. r²SCAN has no unique form for spins that can tilt. On 60 random magnets with small cells, in the DFT code but with older PAW data and coarser k-meshes, the spin–orbit part in its multicollinear form, which we trust less, differed from the projected form's by a median of 21%, and had the other sign for 6. In the projected form, second variation came within 10% of self-consistent runs for 56 of the 58 of those that had both."}, "notes": ["Spin–orbit coupling is added to the collinear state by second variation. In r²SCAN the spin moments within atomic spheres are V ±2.24 μB. This calculation leaves out the U, so its moments and gap differ from the ground state's. Without spin–orbit coupling, and on a rough k-mesh, the gap is about 1.5 eV.", "The anisotropy is for 0 K, and includes the dipolar energy. We haven't tested the orbital moments against measurements.", "The remaining notes are on the crystal's structure and ground state.", "In our tests on five chlorides and bromides, the gap in r²SCAN with a U was up to 1.5 eV too narrow. We have tested no fluoride, whose gap may be several eV too narrow.", "r²SCAN+U can choose the wrong magnetic order, or give one to a crystal that really has none."], "caution": "Some of these results are doubtful; see the notes after them.", "values": {"anisotropy_constant_MJ_per_m3": 0.016, "anisotropy_energy_meV_per_magnetic_atom": 0.0071, "easy_axis": "[0.24 0 1]", "hard_axis": "[−0.93 0 1]", "direction_is_clear_of_the_known_error": false, "orbital_moments_μB": {"spins along [0.24 0 1]": {"V": -0.028}, "spins along b": {"V": -0.027}}}, "structure": {"cell": {"a": 9.598, "b": 7.115, "c": 4.283, "beta": 93.9}, "sites": [["Zr", "2a", 0, 0, 0], ["V", "4i", 0.3824, 0, 0.737], ["F", "4i", 0.1679, 0, 0.7445], ["F", "4i", 0.4003, 0, 0.2404], ["F", "8j", 0.099, 0.2093, 0.2457]], "relaxed_in": "r²SCAN+U (U = 1 eV on V)", "starting_structure": "a calculated one from the Alexandria database"}, "ground_state": {"method": "r²SCAN+U", "program": "dft", "energy_above_hull_meV_per_atom": 60, "magnetic_order": "antiferromagnetic"}, "notes_on_the_results": {"notes": ["In the calculated order, spins are opposed in all of the V–V pairs at 3.08 Å and in all at 3.14 Å. The real crystal's pattern can be another.", "The easiest direction comes out as [0.24 0 1]. Spins along b cost 0.0071 meV per magnetic atom more, and along [−0.93 0 1], the hardest, 0.0214. The barrier between the first two is K = 0.0157 MJ/m³, to within about 0.0014 from the k-points and their smearing. K is less than semilocal functionals usually miss by in an insulator, so which direction is easier isn't settled.", "In meV per magnetic atom, the energy along b less that along [0.24 0 1] is made of +0.0155 from spin–orbit coupling in second variation and −0.0084 from the dipolar fields between the atoms (without a sample's shape). Half the change in each element's spin–orbit energy is Zr +0.0045, V +0.0121, F −0.0009. That splits what two elements cause together equally between them, and would add up to the first part if second order were exact.", "Orbital moments are means over a site's atoms, projected on orthogonalised (Löwdin) atomic orbitals, in second variation, and positive where parallel to the atom's spin.", "The dipolar part is summed over the spin density of the run without spin–orbit coupling. It leaves out each atom's field on itself, taking an atom to be all the points that lie nearest to it. With touching spheres as the atoms, it would be −0.0063 meV per magnetic atom, in place of −0.0084.", "In its projected form, r²SCAN sees the spin density only along the direction that is being tested, so a tilt of the spins away from that direction has no exchange field.", "The finest k-mesh has 600 points, with a smearing of 0.05 eV. The directions are compared by their free energies at that smearing. The PAW data and the cutoff, of 627 eV, are the defaults of the DFT code."]}, "run_times": {"this_property": ["r²SCAN single point (11 atoms, 75 k-points, spin-polarised): 17 s on 4 vCPUs (Intel Xeon).", "NumPy and SciPy, dipolar sum over the spin density: 6 s on 4 vCPUs (Intel Xeon).", "r²SCAN single point with force-theorem magnetic anisotropy, continued from the converged state (11 atoms, 75 k-points, 600-point k-mesh for the non-self-consistent bands, spin-polarised): 2.4 min on 4 vCPUs (Intel Xeon).", "Together these used 11 vCPU-minutes."]}}